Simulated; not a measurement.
{"material": "amorphous Si₆₄N₂₆C₁₀ at 2.445 g/cm³", "family": "covalent amorphous films", "design": {"base": "Si", "second": "N", "second_percent": 26, "third": "C", "third_percent": 10, "fourth": null, "fourth_percent": 0, "packing": 93}, "nominal_atomic_percent": {"C": 10.0, "N": 26.0, "Si": 64.0}, "method": "One cell of this glass, which learned potentials quenched from the melt and DFT then relaxed. One cell's values scatter about the glass's. Springs hindered gas molecules from forming while it was hot, and where there is Si they also hinder any O from bonding to C or H. The density is an input. So fast a quench leaves far more dangling bonds than a real film has, and the composition may really crystallise or unmix. VASP then calculated the cells in r²SCAN+rVV10 at one k-point, without spin. A cell counts as relaxed if no force is over 0.15 eV/Å. A learned potential proposes how the ions follow a strain or a field, and directions in which it slides are pinned. That can leave one cell's modulus a fifth too high. The moduli are Voigt's averages, an upper bound. Neighbours are counted within 0.4 Å of the sum of their covalent radii but not across four-membered rings, and their means are over the atoms other than hydrogen. The mean bond length averages each kind of bond's median, and leaves out bonds to hydrogen. The formation energy is from the elements' crystals and molecules, whose runs had their own cutoff and k-meshes, with no correction. The electrons' responses are plain r²SCAN's. The spectrum is of independent electrons on a finer mesh, with the empty bands raised by HSE06's shift. The index is at 633 nm, from ε∞ in a finite field, with that spectrum's dispersion. A defect's absorption can pull a cell's index below √ε∞.", "check_against_measurements": {"summary": "Against measurements on deposited films, at their measured densities, this method's mean error, and its root-mean-square error in a change, were: Young's modulus 15% high and 31% (9 cases, and 4 with no value); index 31% high and 76% (10 cases, and 7 with no value); dielectric constant κ 4% low and 23% (13 cases, and 1 with no value). Over amorphous materials of all sorts, they were 1% high and 2% for 50 bond lengths, and 1% high and 13% for 53 coordination numbers. The index did no better than predicting no change. No formation energy or thermal conductivity was compared.", "properties": {"Young's modulus": {"bar": "missed, with an error in a change of 31%, against a bar of 22% and 143% for predicting no change", "least_change_taken_as_resolved": "37%"}, "dielectric constant κ": {"bar": "missed, with an error in a change of 23%, against a bar of 15% and 40% for predicting no change", "least_change_taken_as_resolved": "27%"}, "mean bond length": {"bar": "missed, with an error in a change of 2.7% among films, against a bar of 2% and 22% for predicting no change", "least_change_taken_as_resolved": "4%"}, "mean coordination number": {"bar": "missed, with an error in a change of 13% (15% among films), against a bar of 10% and 69% for predicting no change", "least_change_taken_as_resolved": "17%"}}, "failed": {"refractive index": "an error in a change of 76%, against a bar of 3.5% and 18% for predicting no change"}}, "atoms_in_the_cell": {"C": 10, "N": 26, "Si": 64}, "density_g_per_cm3": 2.445, "youngs_modulus_gpa": 168.439, "mean_coordination": 3.66, "mean_bond_length_angstrom": 2.043, "formation_energy_ev_per_atom": -0.298, "pressure_gpa": -7.359, "static_dielectric_constant": 13.497, "refractive_index": 3.392, "bulk_modulus_gpa": 89.351, "shear_modulus_gpa": 71.023, "electronic_dielectric_constant": 9.936, "hse06_gap_between_levels_at_gamma_ev": 0.896, "failures": [], "structure_from_the_learned_potential": {"cubic_cell_side_angstrom": 11.572, "positions_angstrom": {"C": [[10.037, 8.465, 2.119], [8.276, 6.825, 6.717], [4.011, 4.4, 6.807], [9.473, 5.562, 9.245], [11.533, 1.823, 1.855], [8.366, 9.864, 11.197], [10.835, 8.419, 7.804], [11.397, 10.607, 11.513], [9.078, 9.534, 5.224], [6.924, 8.204, 1.234]], "N": [[0.524, 10.491, 2.816], [2.83, 10.641, 11.299], [8.202, 9.511, 8.132], [10.077, 0.459, 4.082], [6.603, 4.876, 8.285], [1.132, 1.009, 4.518], [6.833, 2.906, 6.077], [5.78, 0.502, 6.784], [11.441, 11.031, 6.492], [7.307, 0.543, 9.141], [8.659, 2.041, 2.242], [4.239, 0.087, 9.07], [8.126, 10.555, 2.584], [10.073, 3.804, 0.247], [7.352, 0.482, 4.403], [2.136, 1.254, 10.538], [5.164, 6.649, 11.067], [7.754, 3.208, 10.322], [2.895, 11.378, 6.583], [5.527, 2.6, 8.616], [10.084, 11.158, 9.039], [8.69, 0.458, 6.694], [1.343, 10.691, 8.905], [9.25, 1.102, 11.298], [7.34, 7.365, 9.677], [7.846, 5.557, 0.145]], "Si": [[10.363, 7.391, 9.537], [4.547, 5.008, 10.792], [5.673, 0.879, 8.463], [8.531, 11.245, 8.236], [11.552, 9.571, 1.429], [9.941, 2.175, 0.972], [5.744, 3.675, 7.245], [1.316, 11.172, 10.639], [6.45, 7.024, 2.775], [7.694, 1.483, 10.606], [5.788, 0.778, 0.376], [6.429, 9.825, 0.089], [1.425, 6.153, 5.248], [0.027, 0.576, 3.223], [9.369, 5.388, 6.0], [10.092, 8.487, 4.008], [10.143, 6.483, 2.121], [6.863, 6.57, 5.393], [8.007, 5.458, 1.895], [4.142, 1.145, 3.627], [6.871, 6.907, 11.31], [7.207, 1.157, 5.986], [6.263, 3.793, 9.653], [2.165, 2.365, 4.106], [3.721, 0.456, 10.711], [0.733, 6.64, 10.833], [1.173, 3.185, 2.021], [2.16, 6.844, 8.856], [2.225, 7.385, 3.316], [9.902, 11.256, 5.629], [9.834, 11.093, 10.797], [3.852, 8.478, 8.405], [3.885, 10.378, 2.834], [1.007, 3.476, 8.007], [2.306, 3.838, 6.02], [10.79, 6.285, 4.37], [7.801, 6.139, 8.442], [0.446, 7.039, 7.303], [3.724, 4.112, 1.409], [4.214, 5.991, 3.079], [4.757, 8.322, 10.61], [1.651, 2.855, 10.208], [10.741, 5.044, 7.9], [1.535, 7.886, 1.116], [3.355, 9.303, 0.667], [9.061, 8.556, 6.912], [5.197, 9.562, 4.658], [3.952, 5.832, 5.518], [7.557, 4.148, 5.035], [8.432, 8.714, 9.715], [8.475, 9.241, 1.441], [7.556, 3.329, 2.756], [11.425, 4.878, 0.762], [4.476, 11.555, 5.72], [8.592, 0.594, 3.185], [1.408, 11.258, 5.629], [11.375, 10.33, 8.132], [3.127, 4.732, 8.638], [8.875, 4.5, 10.756], [1.825, 9.781, 3.808], [7.462, 10.242, 4.221], [4.929, 7.802, 6.251], [2.986, 10.716, 8.205], [5.379, 2.448, 2.1]]}}, "structure_relaxed_by_dft": {"cubic_cell_side_angstrom": 11.572, "positions_angstrom": {"C": [[10.035, 8.442, 2.127], [8.265, 6.825, 6.711], [4.048, 4.416, 6.799], [9.499, 5.585, 9.235], [11.503, 1.852, 1.883], [8.367, 9.869, 11.203], [10.824, 8.416, 7.82], [11.389, 10.579, 11.506], [9.08, 9.518, 5.217], [6.93, 8.2, 1.234]], "N": [[0.495, 10.498, 2.828], [2.838, 10.623, 11.302], [8.187, 9.521, 8.126], [10.057, 0.475, 4.085], [6.613, 4.875, 8.286], [1.124, 1.01, 4.53], [6.854, 2.913, 6.073], [5.769, 0.525, 6.778], [11.432, 11.029, 6.497], [7.302, 0.551, 9.131], [8.637, 2.027, 2.212], [4.216, 0.115, 9.07], [8.123, 10.54, 2.588], [10.078, 3.803, 0.224], [7.341, 0.474, 4.401], [2.135, 1.244, 10.577], [5.174, 6.651, 11.082], [7.749, 3.22, 10.318], [2.891, 11.379, 6.576], [5.537, 2.611, 8.623], [10.079, 11.165, 9.032], [8.678, 0.438, 6.68], [1.341, 10.694, 8.911], [9.252, 1.108, 11.279], [7.343, 7.371, 9.665], [7.882, 5.577, 0.127]], "Si": [[10.362, 7.404, 9.55], [4.549, 5.012, 10.811], [5.665, 0.89, 8.464], [8.522, 11.248, 8.233], [11.55, 9.568, 1.436], [9.942, 2.174, 0.96], [5.766, 3.675, 7.247], [1.311, 11.14, 10.653], [6.477, 6.994, 2.746], [7.697, 1.494, 10.591], [5.778, 0.787, 0.347], [6.426, 9.837, 0.082], [1.434, 6.179, 5.266], [0.011, 0.595, 3.23], [9.383, 5.38, 5.993], [10.091, 8.49, 4.005], [10.176, 6.466, 2.126], [6.859, 6.563, 5.381], [8.05, 5.437, 1.881], [4.136, 1.12, 3.618], [6.888, 6.907, 11.297], [7.207, 1.159, 5.983], [6.252, 3.814, 9.668], [2.165, 2.35, 4.094], [3.713, 0.447, 10.72], [0.739, 6.653, 10.84], [1.166, 3.199, 2.022], [2.176, 6.863, 8.854], [2.235, 7.389, 3.338], [9.898, 11.257, 5.62], [9.837, 11.097, 10.793], [3.854, 8.496, 8.432], [3.863, 10.342, 2.875], [1.077, 3.508, 8.057], [2.339, 3.833, 6.004], [10.805, 6.267, 4.367], [7.803, 6.143, 8.437], [0.448, 7.026, 7.314], [3.695, 4.098, 1.391], [4.241, 6.003, 3.03], [4.76, 8.333, 10.645], [1.534, 2.803, 10.317], [10.772, 5.035, 7.889], [1.524, 7.874, 1.131], [3.347, 9.289, 0.689], [9.061, 8.556, 6.922], [5.208, 9.568, 4.68], [3.989, 5.792, 5.472], [7.558, 4.139, 5.002], [8.435, 8.728, 9.72], [8.48, 9.237, 1.435], [7.542, 3.318, 2.721], [11.431, 4.866, 0.732], [4.472, 11.56, 5.717], [8.576, 0.597, 3.176], [1.396, 11.256, 5.632], [11.368, 10.326, 8.141], [3.171, 4.774, 8.622], [8.889, 4.505, 10.728], [1.774, 9.769, 3.835], [7.47, 10.238, 4.23], [4.871, 7.802, 6.245], [2.98, 10.731, 8.207], [5.376, 2.44, 2.091]]}}, "run_times": ["melt and quenches on learned NEPs in LAMMPS, and an anneal on PET-MAD-S 1.6, 6 runs (100 atoms): 2,450 to 4,058 s each on 4 vCPUs (AMD EPYC, Intel Xeon).", "r²SCAN+rVV10 relaxation in VASP, 6 runs (100 atoms): 346 to 991 s each on 16 vCPUs (AMD EPYC, Intel Xeon).", "r²SCAN response to a field in VASP, 4 runs (100 atoms): 956 to 2,483 s each on 16 vCPUs (AMD EPYC, Intel Xeon).", "r²SCAN+rVV10 force constants in VASP, 4 runs (100 atoms): 343 to 938 s each on 16 vCPUs (AMD EPYC).", "r²SCAN+rVV10 elastic constants in VASP, 6 runs (100 atoms): 657 to 1,493 s each on 16 vCPUs (AMD EPYC, Intel Xeon).", "HSE06 levels in VASP, 4 runs (100 atoms): 115 to 137 s each on 16 vCPUs (AMD EPYC).", "r²SCAN optical spectrum in VASP, 4 runs (100 atoms): 466 to 658 s each on 16 vCPUs (AMD EPYC)."]}